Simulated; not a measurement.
{"formula": "Ca2ZnO3", "space_group": "Cmc2_1", "property": "point defect", "of": {"defect": "Li on Zn's site"}, "method": {"name": "r²SCAN supercell at one k-point, searched from several starting structures in PBEsol, corrected for its size, and set against HSE06's band edges", "program": "VASP 6.6.1, with our DFT code for the band edges and the permittivity, and pydefect 0.10.1 for the correction", "known_error": "Twenty-four acceptors' levels were 0.26 eV from measured ones on average, and mostly too deep, and localised holes were up to 0.8 eV too deep; formation energies were 0.5 eV off for Schottky and Frenkel pairs, nearly all in halides, and a like calculation of neutral oxygen vacancies was 0.8 eV off."}, "notes": ["Charges from +1 to −1 were calculated, in a supercell of 72 atoms whose images lie 9.7 Å apart. There, at one mean-value k-point, away from Γ, VASP relaxed nine defect structures with PBEsol, and then, with r²SCAN, the best at each charge that the defect held. A relaxation stops, often at its first step in the second functional, once it is predicted to gain under 4 meV more in the first or 8 meV in the second, and that gain is counted. One that runs out of steps may have up to 50 meV left. The size correction (after Kumagai and Oba) uses a static permittivity of 7.1 to 13.7 by axis.", "The remaining notes are on the crystal's structure and ground state.", "The gap in r²SCAN is typically 20 to 30% too narrow, by our tests."], "caution": "Some of these results are doubtful; see the notes after them.", "structure": {"cell": {"a": 11.246, "b": 6.483, "c": 4.83}, "sites": [["Ca", "8b", 0.1601, 0.1772, 0], ["Zn", "4a", 0, 0.3382, 0.4701], ["O", "4a", 0, 0.3683, 0.051], ["O", "8b", 0.1536, 0.1766, 0.5095]], "relaxed_in": "r²SCAN", "starting_structure": "a calculated one from the Alexandria database"}, "values": {"host_band_gap_eV": 4.07, "stable_charges": [1, 0, -1], "transition_levels": [{"charges": "+1/0", "above_valence_band_eV": null, "below_conduction_band_eV": null}, {"charges": "0/-1", "above_valence_band_eV": 1.24, "below_conduction_band_eV": 2.83, "kind": "hole localised at the defect"}], "formation_energy_with_fermi_level_at_valence_band_top_eV": {"+1": 0.47, "0": 1.19, "-1": 2.43}, "formation_energy_with_fermi_level_in_mid_gap_eV": 0.4, "growth_for_these_energies": {"favours_the_defect": "most", "chemical_potentials_from_elements_at_0_K_eV": {"Li": -2.47, "Zn": -2.17}, "in_equilibrium_with": ["the phases into which the crystal would decompose, in its place", "O₂ gas at 1000 K and 1 bar", "solid ZnO from the Materials Project", "solid Li₁₀Zn₄O₉ from the Materials Project"]}, "unpaired_electrons": {"+1": 0, "0": 1, "-1": 0}, "capture_of_a_carrier": {"charge_before": 0, "captures": "electron", "zero_phonon_line_eV": 2.83, "relaxation_energy_eV": 1.07, "mean_phonon_energy_meV": 55, "huang_rhys_factor": 19.6, "classical_barrier_to_nonradiative_capture_eV": 0.73, "emission_peak_if_radiative_eV": 1.76, "emission_width_at_300_K_eV": 0.64}}, "ground_state": {"method": "r²SCAN", "program": "our DFT code", "energy_above_hull_meV_per_atom": 100, "magnetic_order": "none"}, "notes_on_the_results": {"notes": ["Aligned by the mean electrostatic potential, HSE06's valence-band top lies 0.79 eV below r²SCAN's, and its conduction-band bottom 0.32 eV above r²SCAN's, whose gap is 2.96 eV with the supercell's settings. Unless it is said below, a deep level stays put while those edges move, so its depth changes by that edge's shift.", "The level (+1/0) isn't settled, since if the localised hole comes out too deep, it comes out too near the valence band. The crossing (+1/−1) doesn't depend on that, and lies 0.98 eV above the valence-band top. At the level (0/−1) the hole is localised on a pair of O that were 2.91 Å apart. Its energy is taken from the orbital that it empties, in the distorted cell with that orbital filled, since r²SCAN would spread it out, and moves with the valence-band top from r²SCAN to HSE06.", "At a charge of −1, it has 4 O at 1.94 to 2.20 Å, where Zn had 4 O at 1.94 to 2.03 Å. At a charge of +1, it has 4 O at 1.88 to 2.14 Å, where Zn had 4 O at 1.94 to 2.03 Å, and lies 0.4 Å off the site, and 2 O atoms have moved 0.6 to 0.8 Å off their sites, and two O have formed a bond of 1.53 Å. At a charge of 0 the defect has the localised hole. It is shared by two O, which close from 2.91 to 2.55 Å and hold 52% and 29% of its orbital.", "These energies put the crystal 100 meV per atom above its competing phases of other formulas, so it is taken as level with them, which narrows the chemical potentials' range or fixes them.", "At a charge of 0 the defect can capture an electron from the conduction-band bottom, which frees 2.83 eV. The atoms then move, by 2.6 amu^½ Å in mass-weighted distance, and give 1.07 eV to phonons, so the emission peaks at 1.76 eV. Of that relaxation, 0.35 eV is the correction for the cell's size, mostly for the ions' polarisation beyond it. The motion and its forces are only those within the cell. By the forces that set off that motion, the phonons' mean energy is 55 meV, and so the Huang–Rhys factor is 20. That makes the band 0.57 eV wide at half its height in the cold, and 0.64 eV at 300 K. The two states' parabolas cross 0.73 eV up, which is the classical barrier to capture without light. Any error in HSE06's gap passes into these energies. Stiff modes rule the phonons' mean energy, so the Huang–Rhys factor is a lower bound. In our tests in GaN, this method's emission peaks were 0.15 to 0.9 eV too low.", "By this method a hole also traps itself in the perfect crystal, by 0.57 eV, so no more than the rest of its depth binds it to the defect.", "These numbers aren't settled, and are only for information. Counted from the valence-band top, the runs put the level (+1/0) at 0.71 eV.", "O₂ is taken as no richer than at 1000 K and 1 bar, and all else is at 0 K. With the Fermi level less than 1.64 eV below the conduction-band bottom its energy is below zero, so it would form until it had pushed the Fermi level back. No growth is in equilibrium with so unstable a crystal. Its own atoms' chemical potentials are on average 0.10 eV higher than those that are used, and one element's may be many times that, which would shift the formation energies, but not the levels.", "The charge 0 is stable by only 0.26 eV, which is within this method's error, so it may not be stable at all. This Li has no valence electron left to give once the defect's charge is −1, so at +1 the further holes are on the host's atoms. Only the nearest neighbours are listed, so longer bonds may be left out. HSE06 often makes so wide a gap too narrow, by a few tenths of an eV or, in the widest, by over 2 eV, so levels may lie further from one edge or both than is given, and one just inside the true gap may be missed. The edges' error also passes into the formation energies of charged states, and of those with a shallow or localised carrier.", "Another form of this crystal is 2 meV per atom lower, so this one may be unstable to a distortion that this supercell can't hold."]}, "run_times": {"this_property": ["Our DFT code, r²SCAN single point (12 atoms, 48 k-points): 9 s on 4 vCPUs (AMD EPYC).", "Our DFT code, HSE06 single point with band energies (12 atoms, 48 k-points, bands at 1 k-point): 50 s on 16 vCPUs (AMD EPYC).", "Our DFT code, r²SCAN single point with band energies (12 atoms, 150 k-points, bands at 4 k-points): 14 s on 4 vCPUs (AMD EPYC).", "Our DFT code, r²SCAN DFPT Γ-point phonons, permittivity and Born charges with their ground state (12 atoms, 48 k-points, further k-points of its own for the field's response): 32 s on 16 vCPUs (AMD EPYC).", "pydefect, finite-size charge corrections, 17 runs: 2 to 4 s each on 4 vCPUs (AMD EPYC), summing to 48 s.", "Its runs, timed or not, include those on the perfect crystal, and any on an element, but not those behind its hull of competing phases."]}}